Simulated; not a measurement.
{"formula": "UCoSn", "space_group": "P-62m", "property": "optical response and colour of a metal", "method": {"name": "r²SCAN", "program": "dft", "known_error": "In our tests on 21 metals, its reflectance near 633 nm missed the measured one by 4 percentage points in the median, but by 19 to 28 in copper, TiN and AuAl₂, and in an earlier test by 38 in VN."}, "notes": ["The spectrum is that of independent particles, without local fields or spin–orbit coupling. The free electrons' damping isn't calculated, but taken as 0.1 eV. The transitions between bands are smeared by 0.1 eV, and their lifetimes, which would smooth peaks and dips, are left out.", "A reflectance is a flat surface's at normal incidence, and the colour is that of its mirror reflection in daylight. They and ε are means over polarisations. The film is free-standing and has that mean ε, and the sunlight is AM1.5G. The sphere is far smaller than the wavelength, and a value for a range is a mean over photon energy.", "These are the figures of the magnetic order that is given, and can change much with that order. The plasma energy and colour can be far off if the moments are false. Correlation, which makes the electrons of a narrow f band heavier, is left out, so the real plasma energies are probably lower. r²SCAN misplaces the f levels of uranium, so the transitions from or to them are unreliable.", "The lowest plasmon is taken as the first energy at which ε₁ rises through zero with an ε₂ under 2, or under 5 if that zero is sharp. The strongest peak of energy loss can lie far higher. Over 8 eV ε₁ often grazes zero, so the plasmon can be many eV wide, and another zero could have counted. Its energy hasn't been tested against measurement.", "The remaining notes are on the crystal's structure and ground state.", "A partly filled 5f shell has several states in r²SCAN, and a calculation can end in one that is up to 0.1 eV per atom above the lowest, with another gap and another ranking of the magnetic orders. In our tests, r²SCAN's volumes for metals with moments on uranium ran from 4% too small to 7% too large.", "DFT can miss strong correlation in the 5f bands of uranium, so the real states at the Fermi level may be quite different.", "r²SCAN can give a metal moments that are too large, or that the real one lacks, and can choose the wrong order."], "caution": "The crystal's structure or ground state is in some doubt; see the notes after the results.", "values": {"unscreened_plasma_energy_of_free_electrons_eV": 1.95, "least_unscreened_plasma_energy_over_polarisations_eV": 1.64, "polarisation_of_plasmon_and_onset": "along c", "lowest_plasmon_eV": 15.32, "interband_onset_eV": null, "reflectance_percent": {"450 nm": 51, "550 nm": 56, "633 nm": 55, "650 nm": 55}, "permittivity_at_633_nm": {"ε1": 9.5, "ε2": 27}, "interband_ε2": {"0.5 eV": 37, "0.75 eV": 28, "1 eV": 22, "1.25 eV": 27, "1.5 eV": 29, "2 eV": 27, "3 eV": 16, "5 eV": 10}, "colour_CIELAB": {"L*": 79, "a*": -2, "b*": 4, "C*": 4}, "sunlight_absorbed_by_an_opaque_piece_percent": 46, "daylight_through_a_10_nm_film_percent": 17, "width_of_hyperbolic_range_eV": 0.0, "absorption_of_a_small_sphere_in_water_um2_per_um3": {"400 to 700 nm": 12, "700 to 1350 nm": 3.4}, "mean_interband_ε2_from_800_to_2500_nm": 27}, "structure": {"cell": {"a": 7.156, "c": 3.988}, "sites": [["U", "3f", 0.4225, 0, 0], ["Co", "1a", 0, 0, 0], ["Co", "2d", "1/3", "2/3", 0.5], ["Sn", "3g", 0.7522, 0, 0.5]], "relaxed_in": "r²SCAN", "starting_structure": "a calculated one from the Materials Project"}, "ground_state": {"method": "r²SCAN", "program": "dft", "energy_above_hull_meV_per_atom": 0, "magnetic_order": "ferrimagnetic"}, "notes_on_the_results": {"notes": ["The free electrons' plasma energy is 1.95 eV (1.6 across c and 2.4 along c). The plasmon is given for light polarised along c, where the crystal conducts best. That polarisation's ε₁ first rises through zero at 0.33 eV, but with an ε₂ of 64 that is too damped to count as a plasmon. The lowest zero that is sharp, or has little loss, is the plasmon at 15.32 eV.", "Up to 8 eV, the mean ε₂ of the transitions between bands has a local peak of 29 at 1.5 eV. For light polarised along c, the ε₂ of the transitions between bands is already over 1 at 0.3 eV, the lowest energy that is looked at, so no onset is given. A clear window, in which it stays under 1 just above the plasmon, is looked for only where the plasmon lies under 5 eV.", "The absorption of a small sphere of it in water has no strong, clear peak between 0.5 and 5 eV, but rises to 52 μm² per μm³ by 5 eV. The sphere's plasmon needs ε₁ near −3.5 and a small ε₂.", "From 2.26 eV to 2.69 eV, ε₁ is negative for one polarisation and positive for another, and that is the widest of several such stretches. But to count as hyperbolic it has to be larger in size than ε₂ in both, and no such range is 0.05 eV wide. Within that stretch it comes nearest at 2.56 eV, where ε is 2.5 + 21i across c and −2.1 + 19i along c.", "The remaining notes are on the crystal's structure and ground state.", "Learned potentials relaxed some other structures of this formula and put them higher, and DFT didn't calculate them, so one may still be lower.", "The ground state's moments on uranium are the spins alone, without the orbital moments that spin–orbit coupling brings. The real moments on uranium, and their order, may be quite different, and in many such metals they vanish."]}, "run_times": {"this_property": ["r²SCAN single point with independent-particle optics (9 atoms, 637 k-points, 103 empty bands, spin-polarised): 92 min on 4 vCPUs (AMD EPYC)."]}}